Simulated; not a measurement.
{"formula": "Cu2HgSnS4", "space_group": "I-42m", "property": "core-level shift in X-ray photoemission", "of": {"line": "Cu 2p", "reference": "copper, in space group 225"}, "method": {"name": "r²SCAN without spin–orbit coupling, with a core electron taken out of one atom in a supercell of 64 atoms, and the valence electrons relaxed (ΔSCF). Our own script subtracts the reference crystal's result", "program": "VASP 6.6.1", "known_error": "In our tests on 43 lines of metals it missed the measured shifts by 0.3 eV on average, and Pd's and Pt's in intermetallics were about 0.6 too high."}, "notes": ["A positive shift is a higher binding energy than the reference's. The initial-state part is from the level's depth in the ground state, and the screening part is positive where the hole is screened less well than in the reference. Satellites, vibrations and surfaces are left out.", "The level's depth is from the crystal's own cell, and the screening part from two runs of the supercell with the same settings, with the hole and without. There the hole's atom is a species of its own, and the others may have softer PAW files.", "The reference was calculated at its measured structure.", "The remaining notes are on the crystal's structure and ground state.", "r²SCAN puts Cu's and Ag's filled d levels too high, so such a compound's gap is typically 0.6 to 1.1 eV too narrow, and can close."], "caution": "Some of these results are doubtful; see the notes after them.", "values": {"binding_energy_from_the_fermi_level_eV": 932.1, "binding_energy_shift_eV": -0.6, "initial_state_part_eV": -1.23, "screening_part_eV": 0.64, "counted_from": "the Fermi level", "reference_counted_from": "the Fermi level"}, "structure": {"cell": {"a": 5.587, "c": 10.931}, "sites": [["Cu", "4d", 0, 0.5, 0.25], ["Hg", "2a", 0, 0, 0], ["Sn", "2b", 0, 0, 0.5], ["S", "8i", 0.2399, 0.2399, 0.3588]], "relaxed_in": "r²SCAN", "starting_structure": "a calculated one from the Materials Project"}, "ground_state": {"method": "r²SCAN", "program": "our DFT code", "energy_above_hull_meV_per_atom": 6, "magnetic_order": "none"}, "notes_on_the_results": {"notes": ["The crystal has too few states at the Fermi level to take the hole's electron, so the supercell is left charged, with no correction for that. The energies may be too low by 0.1 to 0.3 eV."]}, "run_times": {"this_property": ["VASP, r²SCAN ground state with its core levels, 2 runs: 18 s (1 atom, 26×26×26 k-mesh) and 71 s (8 atoms, 600 k-points) on 16 vCPUs.", "VASP, r²SCAN ΔSCF core-level binding energy from a ground state and a core-hole run, 3 runs: from 3.9 min (27 atoms, 4×4×4 k-mesh) to 15 min (64 atoms, 16 k-points) on 16 vCPUs, summing to 33 min.", "Together these used 9.1 vCPU-hours.", "Its runs, timed or not, include those on its reference."]}}